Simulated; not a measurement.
{"formula": "AmBr2", "space_group": "Pnma", "property": "band gap", "method": {"name": "HSE06, without phonons or spin–orbit coupling, but for the values that name the coupling", "program": "our DFT code", "known_error": "We have no test on such magnets, and in our tests on four magnetic dioxides of actinides HSE06 missed the measured gap by 0.3 eV on average."}, "notes": ["With americium this gap may depend on the code: in our one test, of its diiodide, VASP's was 0.4 eV narrower than our DFT code's.", "That is with the moments along c, and is only an estimate, since a magnet's band edges may be other states in the two methods.", "The remaining notes are on the crystal's structure and ground state.", "Nearly all the compounds of Am from which the hull is built are copies of like elements' compounds, so a missing competing phase is likelier than usual.", "In our tests against measurement, r²SCAN bound trivalent americium too weakly, by about 0.8 eV for each Am atom, and tetravalent by 0.4. So it can make americium divalent where it really isn't.", "r²SCAN puts the filled 5f levels of americium too high and the empty ones too low, so the real gap may be much wider than r²SCAN's, as it was by 1.5 to 2 eV in our tests of three dioxides.", "r²SCAN+rVV10 can choose the wrong magnetic order, or give one to a crystal that really has none."], "structure": {"cell": {"a": 11.178, "b": 4.524, "c": 7.687}, "sites": [["Am", "4c", 0.1739, 0.25, 0.1329], ["Br", "4c", 0.3822, 0.25, 0.8811], ["Br", "4c", 0.3933, 0.25, 0.3755]], "relaxed_in": "r²SCAN+rVV10", "starting_structure": "a guess, made by putting other elements into another crystal's structure, with its cell estimated from like compounds, by learned potentials and a fit to DFT's volumes"}, "values": {"band_gap_eV": 2.27, "gap_type": "direct", "valence_top_at": "Γ", "conduction_bottom_at": "Γ", "least_direct_gap_eV": 2.27, "band_gap_with_spin_orbit_eV": 1.78}, "ground_state": {"method": "r²SCAN+rVV10", "program": "our DFT code", "energy_above_hull_meV_per_atom": 15, "band_gap_eV": 1.05, "band_gap_with_spin_orbit_eV": 0.56, "magnetic_order": "ferromagnetic"}, "notes_on_the_results": {"notes": ["Both edges belong to the majority spin.", "The gap with spin–orbit coupling is HSE06's, less the 0.49 eV that the coupling takes from the gap in r²SCAN+rVV10 on this structure.", "The remaining notes are on the crystal's structure and ground state.", "The crystal lies 15 meV per atom above another structure of this formula, one built by analogy with a form of EuBr₂, in space group P4/n."]}, "run_times": {"this_property": ["Our DFT code, HSE06 single point with band energies (12 atoms, 30 k-points, bands at 7 k-points, spin-polarised): 6.5 min on 16 vCPUs (Intel Xeon)."]}}